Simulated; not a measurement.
{"material": "amorphous Ta₆₀Nb₄₀ oxide", "nominal_atomic_percent": {"Nb": 11.43, "O": 71.43, "Ta": 17.14}, "how_its_cells_were_made": "The learned potential PET-MAD-S 1.6 cooled 6 melts of about 98 atoms (starting temperature 4100 to 4300 K) at 89 to 95 K/ps, with its pressure corrected to DFT's, to 45% of their starting temperature, and then to 300 K in a few ps. VASP, in r²SCAN+rVV10 without spin, then relaxed each glass's atoms and volume at 0 K. Springs kept the hot anions from pairing. So fast a quench leaves more disorder than a real glass has, and the composition may really crystallise or unmix.", "cells": 6, "density": {"method": "The volume that VASP's r²SCAN+rVV10 gave after the learned potential's quench.", "known_error": "It was 4% from the measured density (root mean square) in 45 oxide glasses and dense films.", "g_per_cm3": 6.15}, "thermal_conductivity": {"method": "Calculated by the harmonic theory of Allen and Feldman, in r²SCAN+rVV10 without spin, by our plane-wave PAW DFT code. That relaxed each cell's atoms again at its volume, to 0.003 eV/Å, and found its force constants by perturbation theory, at 500 eV and Γ. They were interpolated to 4×4×4 wavevectors, with the long-ranged forces of the Born charges. A mode's diffusivity sums its couplings to the others by the heat flux, and we gave that sum's delta function a Gaussian's standard deviation of 1.1 meV, which is four spacings of the lower half of the modes. The modes have Bose–Einstein statistics, and the structure is frozen at every temperature. Anharmonicity, the long free paths of sound waves, any electrons' heat and a film's interfaces are left out.", "known_error": "It usually reads low, and it failed its check on films. For about 55 bulk oxide glasses at room temperature, it gave a median 0.8 of the measured value, and 0.65 to 1.1 for eight in ten. About a quarter of those were measured as diffusivities, which we multiplied by our own heat capacities. For 19 oxide and nitride films the median was 0.8 too, but that range was 0.5 to 1.6, and it predicted the changes between one laboratory's films no better than assuming none. In–Zn and In–Ga–Zn oxides read 0.45 to 0.75, and no oxide of Hf or Zr could be checked. Other temperatures are nearly unchecked, and the cold values can be much lower still, as Si₃N₄'s was at 100 K.", "numerical_tests": "In tests on three to fourteen oxide cells each, other k-points, a higher cutoff or HSE06 moved the value at 300 K by under 2%. Twice the atoms moved Al₂O₃'s by 2%, and SiO₂'s by −1 ± 8%. VASP's force constants, with our own sum, agreed within 3% in two cells.", "cautions": ["Some of these results are doubtful; see the notes after them."], "at_300_k_w_per_m_k": 0.711, "its_standard_error_over_the_cells": 0.03, "by_cell_at_300_k_w_per_m_k": {"1": 0.714, "2": 0.635, "3": 0.672, "4": 0.684, "5": 0.734, "6": 0.829}, "thermal_diffusivity_at_300_k_mm2_per_s": 0.333, "by_temperature_w_per_m_k": {"100 K": 0.378, "150 K": 0.508, "200 K": 0.599, "250 K": 0.664, "300 K": 0.711, "400 K": 0.774, "500 K": 0.811, "600 K": 0.834}, "notes_on_the_results": {"cautions": ["In cells 1 and 6, some interpolated modes away from Γ are imaginary, and are left out."]}}, "minimum_thermal_conductivity": {"method": "Cahill and Pohl's formula, for comparison, with the speeds of sound from Voigt's averages of VASP's r²SCAN+rVV10 elastic constants. For those a learned potential proposed how the ions follow a strain.", "known_error": "For about 75 oxides and nitrides, the value at 300 K was a median 1.0 times the measured one, and 0.7 to 1.6 for eight in ten. Such cells' Young's moduli average about a fifth under the measured ones, so the speeds are probably a tenth low.", "longitudinal_and_transverse_speeds_km_per_s": [3.99, 2.22], "at_300_k_w_per_m_k": 0.74, "at_high_temperature_w_per_m_k": 0.8}, "thermodynamics": {"method": "Our harmonic sums over the same r²SCAN+rVV10 modes of our DFT code, at constant volume.", "known_error": "They weren't checked against measurements. They leave out anharmonicity, expansion, the glass transition and the configurational entropy.", "heat_capacity_j_per_g_k": {"100 K": 0.149, "150 K": 0.221, "200 K": 0.275, "250 K": 0.316, "300 K": 0.347, "400 K": 0.388, "500 K": 0.413, "600 K": 0.428}, "vibrational_entropy_at_300_k_j_per_k_and_mole_of_atoms": 20.2, "zero_point_energy_mev_per_atom": 71.5}, "vibrations": {"method": "Our sums over the same harmonic r²SCAN+rVV10 modes and Allen–Feldman diffusivities of our DFT code, with the cells pooled. A participation ratio is 1 where all atoms share a mode's energy equally.", "known_error": "They weren't checked against measurements. In four cells of various glasses, VASP's wavenumbers agreed within about 5 cm⁻¹ (root mean square). So small a cell describes the lowest band poorly, and overstates a localised mode's participation ratio.", "columns": ["per cent of the modes", "their mean diffusivity in mm²/s", "per cent of the conductivity at 300 K", "their mean participation ratio at Γ", "per cent of the infrared intensity at Γ, by the Born charges of every cell"], "by_wavenumber_per_cm": {"0 to 100": [10.6, 0.548, 23.3, 0.27, 0.9], "100 to 200": [17.3, 0.376, 25.2, 0.39, 5.3], "200 to 300": [17.7, 0.339, 21.7, 0.42, 13.2], "300 to 400": [14.3, 0.281, 13.0, 0.38, 11.1], "400 to 500": [11.5, 0.182, 6.0, 0.26, 9.9], "500 to 600": [6.9, 0.177, 2.9, 0.16, 18.8], "600 to 700": [8.9, 0.237, 4.1, 0.22, 27.7], "700 to 800": [3.8, 0.176, 1.1, 0.17, 7.7], "800 to 900": [3.8, 0.389, 1.7, 0.24, 3.3], "900 to 1000": [4.7, 0.219, 1.0, 0.16, 2.0], "1000 to 1100": [0.5, 0.053, 0.0, 0.09, 0.1]}}, "dielectric_response": {"method": "Perturbation theory in r²SCAN+rVV10 by our DFT code, on a shifted 2×2×2 mesh, with the ions' part from the harmonic modes at Γ. One soft mode can dominate that part in a cell, so these are medians over every cell.", "known_error": "These weren't themselves checked against measurements. In 356 oxide cells both constants were a median 2% above those of a method in VASP, whose static constant erred by about 25% against measured oxides. That one was 1.6 to 1.8 times too high for five of nine films with much La or Zr, and only 0.4 to 0.6 of the four highest measured constants, those of Nb₂O₅, SrTa₂O₆, LaLuO₃ and a bismuth borate.", "electronic_dielectric_constant": 4.34, "static_dielectric_constant": 21.8, "mean_born_charges_e": {"Nb": 6.18, "O": -2.53, "Ta": 6.45}}, "run_times": ["r²SCAN+rVV10 relaxation, perturbation theory with a field and Allen–Feldman sums in our DFT code, 6 runs (98 atoms): 465 to 680 s each on 16 vCPUs (AMD EPYC)."]}